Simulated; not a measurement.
{"formula": "La2Pd3AuGa4", "space_group": "P-4m2", "property": "Bader charges", "method": {"name": "r²SCAN, with Bader's analysis of the density", "program": "our DFT code", "known_error": "In our tests on over 100 crystals, our DFT code's and VASP's mean charges of an element differed by 0.01 e in the median, and by about 0.3 e at most, in perchlorates, where our DFT code's match a calculation with all the electrons."}, "notes": ["Sites are numbered by element in the order of the structure's list, and are given only where an element's atoms differ by 0.05 e or more.", "A Bader charge is not an oxidation state: in a salt it's usually smaller, and in an alloy it also counts how the atoms share the space.", "Our own script averages the atoms' charges, and gives any maximum of the density on a bond between two like atoms of a non-metal or metalloid to those atoms.", "Electrons between the atoms, as in an electride, count as an atom's unless the density has a maximum there.", "The values leave out spin–orbit coupling."], "structure": {"cell": {"a": 4.433, "c": 10.143}, "sites": [["La", "2g", 0, 0.5, 0.2529], ["Pd", "1a", 0, 0, 0], ["Pd", "2g", 0, 0.5, 0.6252], ["Au", "1b", 0.5, 0.5, 0], ["Ga", "1c", 0.5, 0.5, 0.5], ["Ga", "1d", 0, 0, 0.5], ["Ga", "2g", 0, 0.5, 0.87]], "relaxed_in": "r²SCAN", "starting_structure": "a calculated one from the Alexandria database"}, "values": {"mean_charges_e": {"La": 1.62, "Pd": -0.97, "Au": -1.0, "Ga": 0.17}, "charges_of_unlike_sites_e": {"Pd1": -0.72, "Pd2": -1.09, "Ga1": 0.12, "Ga2": 0.12, "Ga3": 0.21}, "mean_basin_volumes_Å3": {"La": 22.1, "Pd": 22.1, "Au": 23.8, "Ga": 16.2}}, "ground_state": {"method": "r²SCAN", "program": "our DFT code", "energy_above_hull_meV_per_atom": 10, "magnetic_order": "none"}, "run_times": {"this_property": ["Our DFT code, r²SCAN single point with Bader charges (10 atoms, 432 k-points): 42 s on 4 vCPUs (AMD EPYC)."]}}